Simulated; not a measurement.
{"formula": "MnO2", "space_group": "Pnma", "property": "dielectric response", "method": {"name": "r²SCAN+U (U = 1.7 eV on Mn) finite displacements for the vibrations and the Born charges, by forces and Berry phases, and HSE06 perturbation theory for the electronic permittivity, at 0 K, in its magnetic order", "program": "dft", "known_error": "In our tests of this method on magnetic insulators in which HSE06 gave a value, most of them with a U, the electronic permittivity was typically 5% from the measured one (12 crystals, whose mean errors reached 10%), and the static one typically 7% (15, many measured at room temperature, whose mean errors reached 21%)."}, "notes": ["Perturbation theory here doesn't take r²SCAN with spin, so the electronic permittivity is HSE06's, on the same structure.", "The indices and the reflectance, at normal incidence, hold well below the gap and above the vibrations, and the polarisability is by Clausius and Mossotti's relation. A single permittivity is a mean over directions, and the single index and the reflectance follow from the mean electronic permittivity. The principal indices are listed lowest first, and the birefringence is their spread.", "Tensors have x along a and y in the plane of a and b, and a Born tensor is that of the atom at its site's listed position, with a row for each direction of the field. An element's sites are numbered in the structure's order.", "The listed frequencies are harmonic, at Γ and transverse, with each degenerate set given once. Stability away from Γ wasn't calculated.", "The remaining notes are on the crystal's structure and ground state.", "In our tests on oxides, the gap in r²SCAN with a U missed measured ones by 0.5 eV on average, and was about as often too wide as too narrow.", "r²SCAN+U can choose the wrong magnetic order, or give one to a crystal that really has none."], "structure": {"cell": {"a": 9.24, "b": 2.863, "c": 4.52}, "sites": [["Mn", "4c", 0.1347, 0.25, 0.0285], ["O", "4c", 0.28, 0.25, 0.3211], ["O", "4c", 0.4655, 0.25, 0.7145]], "relaxed_in": "r²SCAN+U (U = 1.7 eV on Mn)", "starting_structure": "a measured one from the Crystallography Open Database"}, "values": {"static_permittivity": 14.8, "electronic_permittivity": 7.11, "ionic_permittivity": 7.71, "refractive_index": 2.67, "principal_refractive_indices": [2.23, 2.825, 2.896], "birefringence": 0.666, "reflectance_below_the_gap": 0.207, "electronic_polarisability_Å3_per_formula_unit": 4.79, "static_permittivity_tensor": [[18.6, 0, 0], [0, 18.4, 0], [0, 0, 7.47]], "electronic_permittivity_tensor": [[7.98, 0, 0], [0, 8.38, 0], [0, 0, 4.97]], "born_charges_e": [{"site": "Mn", "mean": 4.52, "tensor": [[5.19, 0, 0.82], [0, 5.55, 0], [0.66, 0, 2.83]]}, {"site": "O1", "mean": -2.51, "tensor": [[-2.67, 0, -1.9], [0, -2.87, 0], [-1.36, 0, -1.99]]}, {"site": "O2", "mean": -2.01, "tensor": [[-2.52, 0, 0.17], [0, -2.68, 0], [0.08, 0, -0.84]]}], "infrared_active_frequencies_cm-1": [240, 254, 280, 383, 491, 498, 519, 557, 597, 668, 682, 736], "permittivity_that_each_adds": [0.01, 0.17, 0.11, 0.74, 2.21, 2.23, 1.13, 0.22, 0.17, 0.01, 0.49, 0.24], "other_optical_frequencies_cm-1": [58, 171, 194, 257, 281, 297, 323, 404, 421, 478, 508, 527, 538, 539, 545, 545, 547, 610, 611, 678, 813], "highest_polar_longitudinal_frequency_cm-1": 823}, "measured": ["Measured on MnO2 (lambda, delithiated spinel, Fd-3m): highest zone-centre phonon 640 cm⁻¹ (powder, ex situ Raman mapping).", "Measured on MnO2 (pyrolusite, P42/mnm): refractive index 2.4 (at 589 nm).", "Measured on MnO2 (phase not stated): refractive index 2.4.", "Measured on MnO2 (phase not stated): refractive index 2.25 (at 589 nm).", "Measured on MnO2 (pyrolusite, P42/mnm): static permittivity 12.8.", "Measured on MnO2 (pyrolusite, P42/mnm): static permittivity 12.8 (at 1 MHz)."], "ground_state": {"method": "r²SCAN+U", "program": "dft", "energy_above_hull_meV_per_atom": 0, "magnetic_order": "antiferromagnetic"}, "notes_on_the_results": {"notes": ["Of the 7.71 that the ions add to the mean permittivity, 2.23 comes from the vibration at 498 cm⁻¹ (kinetic energy 78% O and 22% Mn), 2.21 from that at 491 cm⁻¹ (76% O and 24% Mn) and 1.13 from that at 519 cm⁻¹ (88% O and 12% Mn). The lowest vibration that adds 0.1 or more is at 254 cm⁻¹ (62% Mn and 38% O), and adds 0.17. The polar vibrations' mean frequency, weighted by what each adds and taken over inverse squares, is 476 cm⁻¹.", "The lowest optical vibration's kinetic energy is 54% O and 46% Mn, and the highest one's 85% O and 15% Mn.", "The structure's symmetry forbids piezoelectricity.", "For comparison, the crystal was relaxed again and calculated wholly in PBEsol, with a U of 3.9 eV on Mn. Its volume there is 0.4% larger. Its gap on the k-mesh is then 1.53 eV. That gives a mean electronic permittivity of 8.63 and a static one of 15.5, with the lowest vibration at 56 cm⁻¹. That relaxation, and any run in PBEsol with phonons or Berry phases, count in this record's times, but not in its values."]}, "run_times": {"this_property": ["r²SCAN+U finite-difference Γ-point phonons with their ground state (12 atoms, 150 k-points, spin-polarised): 2.3 min on 16 vCPUs (AMD EPYC).", "r²SCAN+U single point with Berry-phase polarisation, 13 runs (12 atoms, 280 k-points, spin-polarised): 12 to 22 s each on 16 vCPUs (AMD EPYC), summing to 3.8 min.", "HSE06 single point (12 atoms, 32 k-points, spin-polarised): 18 s on 16 vCPUs (AMD EPYC).", "HSE06 DFPT permittivity and Born charges with their ground state (12 atoms, 32 k-points, further k-points of its own for the field's response, spin-polarised): 2.6 min on 16 vCPUs (AMD EPYC).", "PBEsol+U single point, 2 runs (12 atoms, spin-polarised): 9 s (80 k-points) and 26 s (324 k-points) on 4 vCPUs (AMD EPYC).", "PBEsol+U relaxation (12 atoms, 80 k-points, spin-polarised, 8 steps): 19 s on 4 vCPUs (AMD EPYC).", "PBEsol+U single point with band energies (12 atoms, 324 k-points, bands at 158 k-points, spin-polarised): 15 s on 16 vCPUs (AMD EPYC).", "PBEsol+U single point with band energies (12 atoms, 324 k-points, bands at 6 k-points, spin-polarised): 18 s on 4 vCPUs (AMD EPYC).", "PBEsol+U DFPT Γ-point phonons, permittivity and Born charges with their ground state (12 atoms, 150 k-points, further k-points of its own for the field's response, spin-polarised): 68 s on 16 vCPUs (AMD EPYC).", "Together these used 2.8 vCPU-hours."]}}